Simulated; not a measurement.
{"formula": "Y5Os4Si14", "space_group": "P2_1/c", "property": "plasma frequency and Fermi velocity", "method": {"name": "r²SCAN", "program": "The DFT code and BoltzTraP2 26.3.1", "known_error": "In our tests on 28 metals, its plasma frequencies missed the measured ones by 13% in the median and were mostly too high, most of all in the magnets Fe and FeSn, at 1.7 and 2.6 times the measured."}, "notes": ["BoltzTraP2 interpolated the bands from 4064 irreducible k-points. The sums over the Fermi surface are at 300 K, without spin–orbit coupling. The plasma frequency is Drude's, unscreened. All electrons are taken to have one mean free path λ, which isn't calculated. Correlations that make electrons heavier are left out."], "structure": {"cell": {"a": 12.82, "b": 8.031, "c": 7.931, "beta": 98.49}, "sites": [["Y", "2a", 0, 0, 0], ["Y", "4e", 0.3624, 0.2452, 0.3421], ["Y", "4e", 0.3637, 0.7487, 0.3369], ["Os", "4e", 0.0005, 0.6267, 0.8707], ["Os", "4e", 0.2528, 0.5, 0.5599], ["Si", "4e", 0.0003, 0.6665, 0.1651], ["Si", "4e", 0.1777, 0.0067, 0.7618], ["Si", "4e", 0.1775, 0.2209, 0.5495], ["Si", "4e", 0.1777, 0.5063, 0.8225], ["Si", "4e", 0.178, 0.7205, 0.0366], ["Si", "4e", 0.4398, 0.5004, 0.6061], ["Si", "4e", 0.4491, 0.0002, 0.6145]], "relaxed_in": "r²SCAN", "starting_structure": "a calculated one from the Materials Project"}, "values": {"plasma_frequency_eV": 1.59, "rms_fermi_velocity_1e5_m_per_s": 2.28, "resistivity_times_mean_free_path_1e-16_ohm_m2": 50.2, "lowest_plasma_frequency_eV": 1.19, "highest_plasma_frequency_eV": 2.06, "resistivity_times_mean_free_path_along_best_axis_1e-16_ohm_m2": 35.6, "resistivity_times_mean_free_path_along_worst_axis_1e-16_ohm_m2": 74.0}, "ground_state": {"method": "r²SCAN", "program": "dft", "energy_above_hull_meV_per_atom": 0, "magnetic_order": "none"}, "notes_on_the_results": {"notes": ["The plasma frequency is 2.06 eV along c, 1.37 along b and 1.19 normal to the bc plane, with a root mean square of 1.59. On their own k-mesh, these sums have 0.32 states per eV and atom at the Fermi level.", "The resistivity times λ is 35.6 × 10⁻¹⁶ Ω m² along c, 55.0 along b and 74.0 normal to the bc plane, with a harmonic mean of 50.2."]}, "run_times": {"this_property": ["r²SCAN single point with band energies, 19 runs (46 atoms, 60 k-points): from 33 s (bands at 32 k-points) to 9.2 min (bands at 581 k-points) on 16 vCPUs, summing to 50 min.", "BoltzTraP2, band interpolation and Boltzmann transport, 5 runs (46 atoms): from 2 s (10 bands, 215 irreducible k-points) to 9 s (10 bands, 1,493 irreducible k-points) on 4 vCPUs (Intel Xeon), summing to 21 s.", "BoltzTraP2, band interpolation and Boltzmann transport (46 atoms, 10 bands, 4,064 irreducible k-points): 54 s on 32 vCPUs (AMD EPYC).", "Together these used 14 vCPU-hours."]}}